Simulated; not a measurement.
{"formula": "ErVO4", "space_group": "I4_1/amd", "property": "relaxed structure and ground state", "method": {"name": "r²SCAN+rVV10", "program": "our DFT code", "in_general": "The crystal is relaxed with density functional theory in our DFT code, a plane-wave PAW code, using r²SCAN+rVV10, with spin. That is r²SCAN, a meta-GGA functional, with the nonlocal rVV10 term for dispersion forces. DFT starts from a learned potential's guess (PET-MAD or PET-OMat) where that lies near the starting structure, and from the starting structure too where the guess goes far. A few collinear magnetic orders are tried wherever a moment survives, and the relaxation keeps the starting symmetry unless such an order lowers it. All this is at 0 K, for perfectly ordered crystals, without zero-point energy, spin–orbit coupling or a Hubbard U.", "caveats": ["Holding 4f in the core leaves false steps in formation energy. Beyond La's own error against measurement, our sesquioxides in plain r²SCAN are bound too weakly by 0.4 eV for each Pr, 0.25 for Nd and 0.1 for Sm, and too strongly by up to 0.1 for Tb to Er and 0.2 for Tm.", "The steps are smaller in alloys. The energy above competing phases mostly cancels these steps. A frozen 4f shell overstates the lanthanides' contraction. In our r²SCAN tests against measured cells, insulators' volumes were typically 2% too large with Pr or Nd and 1 to 2% too small with Dy to Tm, against 0.5% too large with Y, La or Lu.", "Our PAW files hold the 4f electrons of Er in the core, as those of a trivalent ion, so its 4f moments and levels are left out unless a method treats that shell by name."]}, "notes": ["Er is calculated as trivalent, with its 4f electrons held in the core, so their moment and levels are left out. Its PAW file is pslibrary's, regenerated by Quantum ESPRESSO 7.5's atomic code with an added f projector that was set by agreement with VASP.", "Holding 4f in the core leaves false steps in formation energy. Beyond La's own error against measurement, our sesquioxides in plain r²SCAN are bound too weakly by 0.4 eV for each Pr, 0.25 for Nd and 0.1 for Sm, and too strongly by up to 0.1 for Tb to Er and 0.2 for Tm. Gd's and Lu's, with 4f in the valence, are 0.15 and 0.2 too weak on that scale. The steps are smaller in alloys. The energy above competing phases mostly cancels these steps. A frozen 4f shell overstates the lanthanides' contraction. In our r²SCAN tests against measured cells, insulators' volumes were typically 2% too large with Pr or Nd and 1 to 2% too small with Dy to Tm, against 0.5% too large with Y, La or Lu."], "values": {"volume_Å3_per_atom": 12.83, "density_g_per_cm3": 6.09, "band_gap_eV": 3.32, "least_direct_gap_eV": 3.32, "magnetic_order_without_4f_moments": "none"}, "structure": {"origin_choice": 2, "cell": {"a": 7.035, "c": 6.221}, "sites": [["Er", "4a", 0, 0.75, 0.125], ["V", "4b", 0, 0.25, 0.375], ["O", "16h", 0, 0.0642, 0.1994]], "relaxed_in": "r²SCAN+rVV10", "starting_structure": "a measured one from the Crystallography Open Database", "before_relaxation": {"space_group": "I4_1/amd", "origin_choice": 2, "cell": {"a": 7.098, "c": 6.272}, "sites": [["Er", "4a", 0, 0.75, 0.125], ["V", "4b", 0, 0.25, 0.375], ["O", "16h", 0, 0.063, 0.2]]}}, "measured": ["Measured at an unlisted temperature: a = 7.098 Å and c = 6.272 Å (Baglio and Sovers, Journal of Solid State Chemistry 3, 458, 1971; COD 1527109). The relaxed volume is 2.6% smaller. In the measured cell, the relaxed fractional coordinates put every atom within 0.01 Å of its measured place."], "notes_on_the_results": {"notes": ["Relaxed ErVO₄: space group I4_1/amd, 12 atoms in the primitive cell, 12.83 Å³ per atom, 6.09 g/cm³", "Neighbours: Er has 8 O (4 at 2.26 and 4 at 2.40 Å) [distorted ErO₈ triangular dodecahedron]. V has 4 O at 1.70 Å [VO₄ tetrahedron, angles 100 to 114°]. O has 1 V at 1.70 Å and 2 Er at 2.26 and 2.40 Å. The shortest Er–V distance is 3.11 Å, Er–Er 3.85 Å and V–V 3.85 Å.", "Formation energy: −3.365 eV per atom, from hcp Er (space group P6_3/mmc; taken without spin, though weak 5d moments would lower it by about 20 meV per atom), bcc V (space group Im-3m) and O₂ molecules.", "Magnetism: no moments survive from a start with parallel spins. Er's 4f moment is left out, since its 4f electrons are held in the core.", "Band gap (r²SCAN+rVV10): 3.32 eV, direct, at Γ."]}, "run_times": {"this_calculation": ["The learned potential PET-OMat, first guess at the structure, which DFT may not use (12 atoms): 9 s on 4 vCPUs (AMD EPYC).", "Our DFT code, r²SCAN+rVV10 single point, 2 runs (12 atoms): 5 s (4×4×4 k-mesh, spin-polarised) and 6 s (256 k-points) on 4 vCPUs (AMD EPYC).", "Our DFT code, r²SCAN+rVV10 relaxation (12 atoms, 4×4×4 k-mesh, 6 steps): 6 s on 4 vCPUs (AMD EPYC).", "Our DFT code, r²SCAN+rVV10 single point with band energies, 3 runs (12 atoms, 4×4×4 k-mesh): from 4 s (bands at 10 k-points) to 10 s (bands at 60 k-points) on 4 vCPUs, summing to 19 s.", "Together these used 3.0 vCPU-minutes."]}}